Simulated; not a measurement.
{"formula": "Ti2VFe5B2", "space_group": "P4/mbm", "property": "orbital make-up of the electronic states", "method": {"name": "r²SCAN, with Löwdin's projections of the states", "program": "our DFT code", "known_error": "In our tests on 61 crystals, our DFT code and VASP agreed within 0.05 eV on a centre and 1 point on a share nine times in ten, but another choice of orbitals often changes a share by 10 to 60% of itself, and typically moves a centre by 0.1 eV, or by 0.3 for an early metal's d and 0.7 for a metal's p."}, "notes": ["Our DFT code projects the states on free atoms' orbitals, made orthogonal by Löwdin's method, and our own script averages over energy, so counts and shares are approximate.", "A shell's centre is the mean energy of the middle 80% of its filled states, over all its element's atoms, and its marks are the means around their 10% and 90% points. Its count includes its share of the bonds, so a formally empty shell has one too.", "Energies are from the Fermi level, and states are counted down to −12 eV, or −17 for Ti 3d, V 3d and B 2p. A shell may have gaps between its marks, so its centre is a mean and needn't be a level. Weight in a distant band can pull a mark far out, and the centre too.", "Densities of states are of both spins, and are converged to about 5%, except beside narrow peaks and in dips. Those at the Fermi level are averaged over about 0.1 eV, so beside a steep edge they take in its tail.", "The rest of the states lies in shells that aren't named, such as most elements' outer s, or in no orbital, as between the atoms. Most metals' empty p shells aren't projected on, so their neighbours' counts and shares take in part of that weight.", "The remaining notes are on the crystal's structure and ground state.", "r²SCAN puts the magnetic metals Cr, Fe and Co too low in energy beside many of their compounds, so one that has been made can seem unstable, most of all where that element is among its competing phases."], "caution": "The crystal's structure or ground state is in some doubt; see the notes after the results.", "values": {"filled_shells": {"Ti 3d": {"electrons_per_atom": 2.9, "centre_eV": -2.11, "lower_mark_eV": -4.7, "upper_mark_eV": -0.6}, "V 3d": {"electrons_per_atom": 3.9, "centre_eV": -2.35, "lower_mark_eV": -3.8, "upper_mark_eV": -1.0}, "Fe 3d": {"electrons_per_atom": 6.9, "centre_eV": -1.92, "lower_mark_eV": -4.1, "upper_mark_eV": -0.5}, "B 2p": {"electrons_per_atom": 2.7, "centre_eV": -4.08, "lower_mark_eV": -6.2, "upper_mark_eV": -1.5}}, "states_at_the_fermi_level_per_eV_per_atom": 0.4, "mean_states_per_eV_per_atom_in_ranges_from_the_fermi_level": {"−1.5 to 0 eV": 1.27, "−0.3 to 0 eV": 0.68, "0 to 0.3 eV": 0.25, "0 to 1.5 eV": 0.71}, "shares_at_the_fermi_level_percent": {"Fe 3d": 75, "Ti 3d": 9, "V 3d": 4, "B 2p": 3, "the rest": 10}, "states_at_the_fermi_level_per_eV_per_atom_of_its_element": {"Ti 3d": 0.17, "V 3d": 0.17, "Fe 3d": 0.6, "B 2p": 0.063}}, "structure": {"cell": {"a": 8.538, "c": 2.839}, "sites": [["Ti", "4g", 0.1746, 0.6746, 0], ["V", "2a", 0, 0, 0], ["Fe", "2c", 0, 0.5, 0.5], ["Fe", "8j", 0.0691, 0.2148, 0.5], ["B", "4g", 0.3777, 0.8777, 0]], "relaxed_in": "r²SCAN", "starting_structure": "a calculated one from the Alexandria database"}, "ground_state": {"method": "r²SCAN", "program": "our DFT code", "energy_above_hull_meV_per_atom": 147, "magnetic_order": "ferrimagnetic", "kind_of_order_is_decided_in_this_method": false}, "notes_on_the_results": {"notes": ["Within 1.5 eV of the Fermi level the density of states, per eV and atom and averaged over about 0.1 eV, is highest (1.82) at +1.25 eV. Within 1.5 eV of the Fermi level it is lowest (0.12) at +0.40 eV.", "The remaining notes are on the crystal's structure and ground state.", "The magnetic order is undecided, since the lowest states are too close to rank with confidence. DFT often gives a metal weak moments that the real one lacks, so this one's may not be real."]}, "run_times": {"this_property": ["Our DFT code, r²SCAN single point with density of states (20 atoms, 192 k-points, 1,472-point k-mesh for the density of states, spin-polarised): 3.8 min on 16 vCPUs (Intel Xeon)."]}}